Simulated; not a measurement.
{"formula": "GaSe", "space_group": "P-6m2", "property": "point defect", "of": {"defect": "Sb on Se's site", "site": ["Se", "2i", "2/3", "1/3", 0.1478]}, "method": {"name": "r²SCAN+rVV10 supercell at one k-point, searched from several starting structures in PBEsol, corrected for its size, and set against HSE06's band edges", "program": "VASP 6.6.1, with our DFT code for the band edges and the permittivity, and pydefect 0.10.1 for the correction", "known_error": "Twenty-four acceptors' levels were 0.26 eV from measured ones on average, and mostly too deep; formation energies were 0.5 eV off for Schottky and Frenkel pairs, nearly all in halides, and a like calculation of neutral oxygen vacancies was 0.8 eV off."}, "notes": ["The remaining notes are on the crystal's structure and ground state.", "The gap in r²SCAN+rVV10 is typically 20 to 30% too narrow, by our tests."], "caution": "Some of these results are doubtful; see the notes after them.", "values": {"host_band_gap_eV": 1.84, "stable_charges": [0, -1], "transition_levels": [{"charges": "0/-1", "above_valence_band_eV": 0.21, "below_conduction_band_eV": 1.63}], "formation_energy_with_fermi_level_at_valence_band_top_eV": {"+1": 1.91, "0": 1.32, "-1": 1.54}, "formation_energy_with_fermi_level_in_mid_gap_eV": 0.61, "growth_for_these_energies": {"favours_the_defect": "most", "chemical_potentials_from_elements_at_0_K_eV": {"Sb": -0.41, "Se": -1.35}, "in_equilibrium_with": ["solid GaSb from the Materials Project"]}, "unpaired_electrons": {"0": 1, "-1": 0}, "capture_of_a_carrier": {"charge_before": 0, "captures": "electron", "zero_phonon_line_eV": 1.63, "relaxation_energy_eV": 0.25, "mean_phonon_energy_meV": 19, "huang_rhys_factor": 13.2, "classical_barrier_to_nonradiative_capture_eV": 1.92, "emission_peak_if_radiative_eV": 1.38, "emission_width_at_300_K_eV": 0.27}}, "structure": {"cell": {"a": 3.755, "c": 16.06}, "sites": [["Ga", "2g", 0, 0, 0.0757], ["Ga", "2h", "1/3", "2/3", 0.4243], ["Se", "2g", 0, 0, 0.3523], ["Se", "2i", "2/3", "1/3", 0.1478]], "relaxed_in": "r²SCAN+rVV10", "starting_structure": "a measured one from the Crystallography Open Database"}, "ground_state": {"method": "r²SCAN+rVV10", "program": "our DFT code", "energy_above_hull_meV_per_atom": 0, "magnetic_order": "none"}, "notes_on_the_results": {"notes": ["Charges from +1 to −1 were calculated, in a supercell of 56 atoms whose images lie 9.9 Å apart. There, at one mean-value k-point, away from Γ, VASP relaxed eight defect structures with PBEsol, and then, with r²SCAN+rVV10, the best at each charge that the defect held. A relaxation stops, often at its first step in the second functional, once it is predicted to gain under 4 meV more in the first or 8 meV in the second, and that gain is counted. One that runs out of steps may have up to 50 meV left. The size correction (after Kumagai and Oba) uses a static permittivity taken as 6.1 to 10.4 by axis. In our DFT code's perturbation theory with r²SCAN a polar vibration is too near zero in frequency to fix the permittivity, and that vibration is taken as real and very soft. Of two sites it is on the one that is lowest at a charge of −1, by 0.06 eV in PBEsol. Its other charges were started only there, and on another site its levels may differ.", "Aligned by the mean electrostatic potential, HSE06's valence-band top lies 0.18 eV below r²SCAN+rVV10's, and its conduction-band bottom 0.26 eV above r²SCAN+rVV10's, whose gap is 1.40 eV with the supercell's settings. Unless it is said below, a deep level stays put while those edges move, so its depth changes by that edge's shift.", "At a charge of −1, it has 3 Ga at 2.58 Å, where Se had 3 Ga at 2.46 Å, and lies 0.3 Å off the site. At a charge of 0, with one unpaired electron and 36% of the atoms' spin on one Sb, it has 3 Ga at 2.58 Å, where Se had 3 Ga at 2.46 Å.", "At a charge of 0 the defect can capture an electron from the conduction-band bottom, which frees 1.63 eV. The atoms then move, by 3.6 amu^½ Å in mass-weighted distance, and give 0.25 eV to phonons, so the emission peaks at 1.38 eV. Of that relaxation, 0.06 eV is the correction for the cell's size, mostly for the ions' polarisation beyond it. The motion and its forces are only those within the cell. By the forces that set off that motion, the phonons' mean energy is 19 meV, and so the Huang–Rhys factor is 13. That makes the band 0.16 eV wide at half its height in the cold, and 0.27 eV at 300 K. The two states' parabolas cross 1.9 eV up, which is the classical barrier to capture without light. Any error in HSE06's gap passes into these energies. Stiff modes rule the phonons' mean energy, so the Huang–Rhys factor is a lower bound. In our tests in GaN, this method's emission peaks were 0.15 to 0.9 eV too low.", "With the Fermi level less than 0.31 eV below the conduction-band bottom its energy is below zero, so it would form until it had pushed the Fermi level back.", "At a charge of +1, where it isn't stable, the last carriers may be the band's own, which only so small a cell holds near the defect. Only the nearest neighbours are listed, so longer bonds may be left out."]}, "run_times": {"this_property": ["Our DFT code, r²SCAN single point, 2 runs (8 atoms): 8 s (72 k-points) and 13 s (300 k-points) on 4 vCPUs (AMD EPYC).", "Our DFT code, r²SCAN single point with band energies, 3 runs (8 atoms): from 9 s (128 k-points, bands at 4 k-points) to 17 s (72 k-points, bands at 56 k-points) on 4 vCPUs (AMD EPYC), summing to 36 s.", "Our DFT code, HSE06 single point with band energies (8 atoms, 98 k-points, bands at 3 k-points): 63 s on 16 vCPUs (AMD EPYC).", "Our DFT code, r²SCAN DFPT Γ-point phonons, permittivity and Born charges with their ground state (8 atoms, 128 k-points, 432-point k-mesh for the density and further k-points of its own for the field's response): 59 s on 16 vCPUs (AMD EPYC).", "pydefect, finite-size charge corrections, 9 runs: 2 s each on 4 vCPUs (Intel Xeon), summing to 18 s.", "Its runs, timed or not, include those on the perfect crystal, and any on an element, but not those behind its hull of competing phases."]}}